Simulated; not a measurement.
{"formula": "LaAlH6", "space_group": "R-3m", "property": "large polarons", "method": {"name": "r²SCAN, by Fröhlich's model and Feynman's solution of it, from the band masses, the Born charges and the vibrations at Γ", "program": "dft", "known_error": "In our tests on six simple semiconductors and halides, the electrons' coupling lay within 20% of the value that follows from measurements in five (listed by Devreese, arXiv:cond-mat/0004497) and was half of it in CuCl (whose measured phonon we took from memory), and holes, edges of d or f bands and compounds of Pb, Bi or Po weren't tested."}, "notes": ["Masses are in electron masses, at the polar phonons' energy from each band edge, and α is the Fröhlich coupling. The model leaves out short-range forces, which can trap a carrier whatever its α.", "Here k is in the reciprocal vectors of the cell that is given.", "The remaining notes are on the crystal's structure and ground state.", "The gap in r²SCAN is typically 20 to 30% too narrow, by our tests."], "caution": "Some of these results are doubtful; see the notes after them.", "structure": {"cell": {"a": 6.522, "c": 6.298}, "sites": [["La", "3a", 0, 0, 0], ["Al", "3b", 0, 0, 0.5], ["H", "18h", 0.1175, 0.8825, 0.6741]], "relaxed_in": "r²SCAN", "starting_structure": "a calculated one from the Materials Project"}, "values": {"electron_frohlich_coupling": null, "electron_polaron_binding_meV": null, "electron_polaron_mass_m_e": null, "hole_frohlich_coupling": null, "hole_polaron_binding_meV": null, "hole_polaron_mass_m_e": null, "mean_longitudinal_polar_phonon_meV": null}, "ground_state": {"method": "r²SCAN", "program": "dft", "energy_above_hull_meV_per_atom": 0, "magnetic_order": "none"}, "notes_on_the_results": {"notes": ["A vibration at Γ is imaginary, at 143i cm⁻¹, so the crystal would distort. That vibration's kinetic energy is 100% H.", "ε∞ is 5.54. What follows is for the undistorted crystal, and leaves out any vibration that stays imaginary with the long wave's own field. By the others, 1/ε∞ − 1/ε₀, as a mean over directions, is 0.118. The longitudinal polar modes that screen most lie between 39 and 195 meV. One mean stands for them only roughly. Of all this, only ε∞ counts as a value.", "Electrons, at Γ: the conductivity mass is 0.40, and α uses ⟨√m⟩² = 0.44. Summed over the polar modes, α is 0.87, and with a mean phonon of 119 meV the length √(ħ/2mω) is 8.6 Å. The polaron is bound by 104 meV, and its mass is 0.48. With the band's anisotropy, the coupling is taken to add to the polaron's mass as α = 0.98 would in a round band. By direction and band, the masses run from about 0.30 to 1.1 or more, so one mass stands for them only roughly. Another valley at the zone-boundary point k = (0.5, 0.5, 0), 0.07 eV further from the gap, is left out. None of these numbers for the electrons counts as a value, since the crystal would distort.", "Holes, at the zone-boundary point k = (0.5, 0, 0.5): the conductivity mass is 0.95, and α uses ⟨√m⟩² = 1.1. Summed over the polar modes, α is 1.38, and with a mean phonon of 118 meV the length √(ħ/2mω) is 5.4 Å. That is only a few atomic spacings, so the model's values are rough. The polaron is bound by 166 meV, and its mass is 1.3. With the band's anisotropy, the coupling is taken to add to the polaron's mass as α = 1.67 would in a round band. By direction and band, the masses run from about 0.45 to 2.1 or more, so one mass stands for them only roughly. None of these numbers for the holes counts as a value, since the crystal would distort."]}, "run_times": {"this_property": ["r²SCAN DFPT Γ-point phonons, permittivity and Born charges with their ground state (8 atoms, 128 k-points, further k-points of its own for the field's response): 19 s on 4 vCPUs (AMD EPYC).", "r²SCAN single point with band energies, 4 runs (8 atoms, 128 k-points): from 5 s (bands at 6 k-points) to 6 s (bands at 98 k-points) on 4 vCPUs (AMD EPYC), summing to 22 s.", "Together these used 2.7 vCPU-minutes."]}}